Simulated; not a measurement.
{"material": "amorphous Zr₈₈Ti₁₂ oxide", "family": "amorphous high-κ oxides", "design": {"base": "Zr", "second": "Ti", "second_percent": 12, "third": null, "third_percent": 0, "fourth": null, "fourth_percent": 0, "nitrogen": 0}, "nominal_atomic_percent": {"O": 66.67, "Ti": 4.0, "Zr": 29.33}, "method": "One cell of this glass, which learned potentials quenched from the melt and DFT then relaxed. One cell's values scatter about the glass's. Springs kept the hot anions from pairing. So fast a quench leaves more disorder than a real glass has, and the composition may really crystallise or unmix. VASP then calculated the cells in r²SCAN+rVV10 at one k-point, without spin. A cell counts as relaxed if no force is over 0.15 eV/Å. A learned potential proposes how the ions follow a strain or a field, and directions in which it slides are pinned. That can leave one cell's modulus a fifth too high. The moduli are Voigt's averages, an upper bound. Neighbours are counted within 1.32 times the cation's usual distance to its three nearest anions, and their means are over the cations. The mean bond length averages each kind of bond's median. The formation energy is from the elements' crystals and molecules, whose runs had their own cutoff and k-meshes, with no correction. The electrons' responses are plain r²SCAN's. The spectrum is of independent electrons on a finer mesh, with the empty bands raised by HSE06's shift. Tauc's line is fitted where α is 30,000 to 200,000 per cm, and no gap is given where it ends well below the cells' lowest transitions. The index is at 633 nm, from ε∞ in a finite field, with that spectrum's dispersion.", "check_against_measurements": {"summary": "Against measurements on dense films and bulk glasses of oxides and oxynitrides, this method's mean error, and its root-mean-square error in a change, were: density 1% low and 5% (45 cases); Young's modulus 18% low and 21% (29 cases); index 1% high and 3% (34 cases); dielectric constant κ 3% low and 37% (76 cases); Tauc gap 13% low and 23% (31 cases, and 1 with no value). Over amorphous materials of all sorts, they were 1% high and 2% for 50 bond lengths, and 1% high and 13% for 53 coordination numbers. No formation energy or thermal conductivity was compared.", "properties": {"density": {"bar": "met", "least_change_taken_as_resolved": "12%"}, "Young's modulus": {"bar": "missed, with an error in a change of 21% (23% among films), against a bar of 11% and 64% for predicting no change", "least_change_taken_as_resolved": "26%"}, "refractive index": {"bar": "missed, with an error in a change of 4.1% among films, against a bar of 3.5% and 19% for predicting no change", "least_change_taken_as_resolved": "7%"}, "dielectric constant κ": {"bar": "missed, with an error in a change of 37% (45% among films), against a bar of 15% and 90% for predicting no change", "least_change_taken_as_resolved": "57%"}, "Tauc gap": {"bar": "missed, with an error in a change of 23%, against a bar of 9% and 39% for predicting no change", "least_change_taken_as_resolved": "26%"}, "mean bond length": {"bar": "missed, with an error in a change of 2.7% among films, against a bar of 2% and 22% for predicting no change", "least_change_taken_as_resolved": "4%"}, "mean coordination number": {"bar": "missed, with an error in a change of 13% (15% among films), against a bar of 10% and 69% for predicting no change", "least_change_taken_as_resolved": "17%"}}}, "known_limit": "In the comparison with measurements, five of nine films with much La or Zr had a calculated κ of 1.6 to 1.8 times the measured one, though two of LaLuO₃ had a third too little. So a rise in κ that comes from adding either may not be real.", "atoms_in_the_cell": {"O": 66, "Ti": 4, "Zr": 29}, "density_g_per_cm3": 5.078, "youngs_modulus_gpa": 126.24, "mean_coordination": 6.121, "mean_bond_length_angstrom": 2.09, "formation_energy_ev_per_atom": -3.612, "static_dielectric_constant": 19.305, "refractive_index": 2.158, "tauc_gap_ev": 4.826, "bulk_modulus_gpa": 102.801, "shear_modulus_gpa": 48.729, "electronic_dielectric_constant": 4.492, "hse06_gap_between_levels_at_gamma_ev": 4.795, "failures": [], "structure_from_the_learned_potential": {"cubic_cell_side_angstrom": 10.83, "positions_angstrom": {"O": [[3.95, 4.328, 7.853], [10.369, 7.241, 6.527], [6.866, 4.184, 1.866], [4.183, 3.641, 1.042], [7.1, 10.545, 10.179], [3.154, 6.128, 9.793], [0.633, 10.748, 3.234], [3.379, 7.812, 5.342], [4.823, 8.809, 3.413], [1.199, 9.543, 7.65], [9.243, 9.792, 5.678], [5.443, 6.745, 7.772], [9.07, 9.109, 10.607], [0.091, 6.429, 3.976], [0.175, 3.89, 4.723], [9.916, 4.051, 2.058], [3.244, 8.091, 7.921], [4.611, 6.564, 1.509], [4.669, 10.28, 8.349], [5.059, 1.96, 9.6], [1.18, 9.413, 10.495], [10.443, 1.291, 8.722], [8.663, 7.632, 4.441], [8.331, 4.665, 4.405], [4.326, 10.272, 5.729], [1.917, 5.904, 7.277], [8.64, 4.765, 9.577], [1.179, 5.182, 1.037], [7.572, 2.222, 9.765], [6.544, 7.416, 10.276], [6.773, 10.78, 4.513], [4.475, 2.841, 4.001], [2.219, 0.909, 0.972], [6.99, 9.453, 7.796], [2.653, 9.334, 2.283], [3.931, 0.441, 3.38], [0.072, 6.665, 10.002], [6.472, 8.256, 5.584], [6.507, 6.884, 3.048], [9.39, 1.621, 3.717], [8.831, 9.729, 2.831], [4.04, 9.319, 10.797], [1.678, 2.824, 2.9], [5.108, 1.24, 1.305], [8.384, 7.491, 8.522], [2.266, 0.782, 8.929], [7.944, 6.001, 6.512], [7.04, 2.508, 4.841], [0.137, 8.432, 1.812], [7.109, 3.935, 7.605], [1.775, 2.692, 7.223], [6.085, 4.837, 10.315], [10.399, 0.594, 0.738], [10.637, 3.465, 9.882], [10.183, 4.276, 7.308], [7.696, 1.77, 1.535], [5.185, 5.464, 5.038], [1.112, 8.857, 4.914], [1.914, 0.672, 5.379], [2.269, 3.267, 9.758], [8.689, 6.457, 1.011], [2.855, 5.566, 3.03], [5.074, 1.752, 6.919], [7.929, 1.335, 7.31], [10.318, 1.527, 6.062], [6.639, 9.595, 1.708]], "Ti": [[1.221, 10.271, 1.586], [10.658, 8.215, 0.018], [3.721, 6.102, 8.124], [7.501, 8.747, 9.59]], "Zr": [[8.421, 10.766, 1.095], [0.545, 1.791, 4.289], [0.907, 0.683, 7.215], [7.038, 8.799, 3.615], [2.904, 9.727, 4.342], [6.401, 0.746, 8.554], [9.84, 5.464, 5.546], [3.22, 5.351, 0.802], [5.218, 1.251, 4.952], [8.33, 8.127, 6.533], [1.496, 7.838, 6.61], [8.923, 2.938, 8.482], [10.287, 8.579, 3.779], [6.677, 6.134, 1.144], [2.918, 9.638, 9.265], [0.955, 4.848, 3.064], [4.477, 6.729, 3.693], [3.571, 2.234, 2.368], [6.169, 2.828, 0.362], [3.659, 2.414, 8.272], [0.859, 1.704, 10.328], [5.025, 8.793, 6.904], [9.983, 5.155, 0.255], [8.325, 3.203, 2.94], [4.679, 10.067, 1.653], [1.166, 4.262, 8.264], [7.108, 5.745, 8.696], [6.718, 4.453, 5.661], [8.452, 0.81, 5.398]]}}, "structure_relaxed_by_dft": {"cubic_cell_side_angstrom": 10.838, "positions_angstrom": {"O": [[3.912, 4.32, 7.865], [10.369, 7.258, 6.527], [6.877, 4.186, 1.869], [4.196, 3.643, 1.044], [7.113, 10.553, 10.183], [3.141, 6.126, 9.788], [0.667, 10.766, 3.249], [3.375, 7.824, 5.341], [4.824, 8.822, 3.415], [1.201, 9.547, 7.664], [9.245, 9.792, 5.674], [5.444, 6.745, 7.777], [9.075, 9.112, 10.629], [0.094, 6.432, 3.991], [0.169, 3.892, 4.724], [9.923, 4.06, 2.055], [3.251, 8.088, 7.926], [4.61, 6.562, 1.506], [4.661, 10.296, 8.349], [5.073, 1.952, 9.606], [1.186, 9.435, 10.506], [10.451, 1.288, 8.734], [8.663, 7.624, 4.446], [8.34, 4.667, 4.42], [4.333, 10.276, 5.722], [1.919, 5.915, 7.273], [8.655, 4.776, 9.574], [1.178, 5.203, 1.041], [7.582, 2.224, 9.76], [6.553, 7.435, 10.286], [6.78, 10.788, 4.522], [4.48, 2.842, 4.006], [2.222, 0.909, 0.981], [6.989, 9.475, 7.802], [2.653, 9.333, 2.285], [3.932, 0.446, 3.376], [0.08, 6.68, 10.018], [6.476, 8.269, 5.592], [6.509, 6.894, 3.045], [9.407, 1.621, 3.711], [8.837, 9.734, 2.843], [4.045, 9.328, 10.805], [1.675, 2.828, 2.9], [5.114, 1.243, 1.312], [8.392, 7.5, 8.528], [2.262, 0.779, 8.945], [7.948, 6.006, 6.526], [7.052, 2.509, 4.833], [0.129, 8.45, 1.812], [7.101, 3.941, 7.613], [1.769, 2.689, 7.236], [6.099, 4.843, 10.32], [10.408, 0.581, 0.749], [10.65, 3.468, 9.89], [10.2, 4.286, 7.315], [7.707, 1.773, 1.53], [5.188, 5.477, 5.045], [1.105, 8.861, 4.913], [1.922, 0.672, 5.399], [2.278, 3.265, 9.778], [8.691, 6.451, 1.006], [2.856, 5.567, 3.029], [5.088, 1.752, 6.926], [7.953, 1.343, 7.307], [10.327, 1.518, 6.062], [6.644, 9.611, 1.712]], "Ti": [[1.226, 10.283, 1.594], [10.678, 8.236, 0.015], [3.729, 6.1, 8.125], [7.513, 8.759, 9.598]], "Zr": [[8.422, 10.768, 1.104], [0.551, 1.797, 4.295], [0.904, 0.681, 7.225], [7.037, 8.805, 3.619], [2.898, 9.743, 4.339], [6.425, 0.748, 8.551], [9.847, 5.466, 5.56], [3.217, 5.348, 0.788], [5.218, 1.249, 4.957], [8.333, 8.135, 6.536], [1.493, 7.846, 6.612], [8.937, 2.942, 8.487], [10.287, 8.575, 3.792], [6.676, 6.136, 1.143], [2.927, 9.639, 9.266], [0.955, 4.85, 3.066], [4.468, 6.733, 3.696], [3.57, 2.241, 2.366], [6.172, 2.821, 0.362], [3.662, 2.398, 8.293], [0.848, 1.703, 10.341], [5.024, 8.804, 6.905], [9.998, 5.161, 0.25], [8.329, 3.207, 2.943], [4.678, 10.075, 1.657], [1.187, 4.271, 8.271], [7.129, 5.754, 8.7], [6.722, 4.455, 5.671], [8.462, 0.815, 5.39]]}}, "run_times": ["melt and quench on the learned potential PET-MAD-S 1.6 (with VASP's single points, to correct its pressure), 6 runs (99 atoms): 3,525 to 5,193 s each on 4 vCPUs (Intel Xeon).", "r²SCAN+rVV10 relaxation in VASP, 6 runs (99 atoms): 268 to 583 s each on 16 vCPUs (AMD EPYC, Intel Xeon).", "r²SCAN response to a field in VASP, 4 runs (99 atoms): 1,448 to 2,965 s each on 16 vCPUs (AMD EPYC).", "r²SCAN+rVV10 force constants in VASP, 4 runs (99 atoms): 513 to 1,031 s each on 16 vCPUs (AMD EPYC, Intel Xeon).", "r²SCAN+rVV10 elastic constants in VASP, 6 runs (99 atoms): 944 to 2,569 s each on 16 vCPUs (AMD EPYC, Intel Xeon).", "HSE06 levels in VASP, 4 runs (99 atoms): 163 to 235 s each on 16 vCPUs (AMD EPYC, Intel Xeon).", "r²SCAN optical spectrum in VASP, 4 runs (99 atoms): 522 to 876 s each on 16 vCPUs (AMD EPYC, Intel Xeon)."]}